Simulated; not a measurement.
{"step": "NiCl2* + H* → NiCl* + HCl*", "face": "NiAl(110)", "about": "Part of a network of reactions for the thermal atomic layer deposition of NiAl on itself. The slab was cut from the crystal at rev-vdW-DF2's lattice (a = 2.881 Å), and is 6.2 Å thick, with its lowest 50% of atoms held and Al and Ni outermost. In rev-vdW-DF2 it had the lowest surface energy of 8 endings of 5 low-index faces that aren't polar, each in its smallest cell, at chemical potentials midway between those of the film's equilibria with its two neighbouring solids. In rev-vdW-DF2's tests of this slab with Cl, CO and an adatom, a finer k-mesh than the energies' moved an energy of adsorption by up to 0.02 eV (1.2%), a wider cell (where the site was the same) by 0.01 eV (1.1%), and more held layers by 0.04 eV (2.9%), where the percentages are of those energies' mean size.", "method": "Plane-wave PAW DFT in our DFT code. rev-vdW-DF2 made the structures and vibrations, from starts that learned potentials proposed, and r²SCAN+rVV10, optB88-vdW and RPBE are single points on those structures. optB88-vdW is close kin to rev-vdW-DF2, so their agreement shows little, and RPBE has no dispersion, so it binds large fragments too weakly. A star marks what is adsorbed. Each fragment is alone in its cell on a clean face, where a film that grows is crowded and rough. Energies are electronic, with no zero-point energy unless they say so. The slab is Al32Ni32, with its lowest 32 atoms held, in a cell of 0.94 nm² by 22.5 Å, with a dipole correction. Its k-mesh is 2×2 shifted for structures and 3×3 for energies, which are extrapolated from a Gaussian smearing of 0.2 eV. Each energy had a search for lower electronic states. rev-vdW-DF2's also tested for a magnet, and the other methods have spin only where it found one. Wavenumbers are with the slab held still, so by the reduced mass the stretch of a bond to one of its atoms is too low, by up to about half where that atom is much the lighter. Reactants and products are each at their lowest found, and apart, from runs that aren't among those timed here. For a metal complex that any cycle doses, a whole silane, H2, O2, O3 and N2O, that is only among the forms in which it lands from the gas. Atoms count as bonded within 1.22 times the sum of their covalent radii plus 0.1 Å, and hollows of different stacking aren't told apart.", "search": "The learned potential PET-MAD began 36 scans and 80 guesses with the bonds half made, and refined the lowest, which it also tried at 24 other places. Another learned potential climbed from 32 copies of the lowest tops. DFT tried 4 of the lowest paths, and a lower one may exist. Moves between sites and conformers are taken to be faster than the step. One calculator jumped between all these structures, which is the likely cause of any warning on its trajectory's energy.", "known_errors": ["Against 15 barriers of small molecules on Ru, Rh, Ir and NiAl, derived from measurements (three are those of functionals that match molecular beams, one of them RPBE), the mean absolute error was 0.41 eV (46% of the mean size) in rev-vdW-DF2, 0.50 (55%) in r²SCAN+rVV10, 0.35 (39%) in optB88-vdW and 0.16 (18%) in RPBE. On average rev-vdW-DF2 put the 7 from the gas 0.56 eV (77%) too low, the 5 splittings on the surface 0.29 eV (31%) too low and the 3 recombinations 0.28 eV (22%) too high. In rev-vdW-DF2, 29 differences between them of over 0.2 eV (0.87 on average) were 58% off, and 86% had the right sign. So rev-vdW-DF2 missed our pass mark (0.2 eV and 25%, with differences under 50% off and 85% right in sign). RPBE met it. Trends between faces are barely tested. No measured case had a halogen, a precursor or a large ligand, or was on Mo or a silicide.", "In all 26 whole reactions that were checked against tabulated enthalpies (of metal halides, carbonyls and RuO₄), all four methods put the way from the gaseous precursor to the film too far uphill, by a mean 1.6 to 1.9 eV a molecule (47% to 57% of the mean size). Their spread doesn't show this error, and how it's shared among the steps is unknown.", "A random 162 steps were searched again on PET-MAD alone, about three times as hard and from another seed. In rev-vdW-DF2 its top was over 0.1 eV lower (about 14% of a typical barrier) in 24, and that much higher in 11. Only 10 of the lower ones were converged saddles that lead to the products, and those were at most 0.5 eV lower.", "As a test of the program alone, VASP made r²SCAN+rVV10 single points on the same structures for 1099 steps of smaller fragments without spin. Its barriers differed from our DFT code's by a mean 0.004 eV (0.6% of their mean size), and by at most 0.03."], "outcome": "The top is a saddle that was converged on DFT's forces, with a negative curvature along its mode. DFT relaxations from its two sides gave the structures before and after it. Those could stop at 0.05 eV/Å, so either may be a shelf and no true minimum.", "top_above_the_reactants_eV": {"rev-vdW-DF2": 1.47, "r²SCAN+rVV10": 1.71, "optB88-vdW": 1.42, "RPBE": 1.18, "range": "0.53 eV, 37% of their mean size (0.29 eV without RPBE)"}, "reaction_energy_eV": {"rev-vdW-DF2": 1.26, "r²SCAN+rVV10": 1.51, "optB88-vdW": 1.21, "RPBE": 1.0, "range": "0.51 eV, 41% of their mean size (0.30 eV without RPBE)", "signs": "agree"}, "rates": {"about": "By transition-state theory, at kT/h over the highest in free energy of the top and the two sides, with no tunnelling, diffusion or count of equivalent paths. Where two fragments meet, a constant is per site, and is to be multiplied by both coverages. The adsorbate's atoms vibrate harmonically on a rigid slab, with imaginary modes and those under 50 cm⁻¹ raised to that, which understates the entropy of what is loosely bound.", "°C": [200, 300, 400], "forward": {"rev-vdW-DF2_zero_point_change_to_the_top_eV": 0.0, "rev-vdW-DF2_prefactor_over_the_top_at_300_°C_per_s": "7.8e+13", "log10_rate_constant_per_s": {"rev-vdW-DF2": [-1.8, 1.0, 3.0], "r²SCAN+rVV10": [-4.3, -1.1, 1.2], "optB88-vdW": [-1.3, 1.4, 3.3], "RPBE": [1.2, 3.5, 5.1], "range": [5.5, 4.6, 3.9], "range_without_RPBE": [3.0, 2.5, 2.1]}}, "backward": {"rev-vdW-DF2_zero_point_change_to_the_top_eV": 0.0, "rev-vdW-DF2_prefactor_over_the_top_at_300_°C_per_s": "4.1e+12", "log10_rate_constant_per_s": {"rev-vdW-DF2": [10.3, 10.7, 11.0], "r²SCAN+rVV10": [10.5, 10.9, 11.1], "optB88-vdW": [10.4, 10.8, 11.0], "RPBE": [10.7, 11.0, 11.3], "range": [0.4, 0.3, 0.3], "range_without_RPBE": [0.2, 0.2, 0.1]}}}, "in_rev-vdW-DF2": {"apart": {"NiCl2*": "Ni to 2 Al and 2 Ni; Cl to 1 Al (×2)", "H*": "H to 1 Al and 2 Ni", "NiCl*": "Ni to 2 Al and 2 Ni; Cl to 1 Al", "HCl*": "no bond to the slab"}, "along_the_path": {"before": {"eV_against_the_top_on_the_structures_mesh": -0.96, "parting_Ni1–Cl2_Å": 2.12, "forming_Cl2–H4_Å": 2.46, "bonded": "Ni to 2 Al and 2 Ni; Cl to 1 Al and 1 Ni; H to 1 Ni"}, "top": {"eV_against_the_top_on_the_structures_mesh": 0.0, "parting_Ni1–Cl2_Å": 3.39, "forming_Cl2–H4_Å": 1.32, "bonded": "Ni to 2 Al and 2 Ni"}, "after": {"eV_against_the_top_on_the_structures_mesh": -0.26, "parting_Ni1–Cl2_Å": 4.24, "forming_Cl2–H4_Å": 1.43, "bonded": "Ni to 2 Al and 2 Ni; Cl to 1 Ni"}}, "at_the_top": {"bonds_to_the_slab_Å": {"Ni1–Ni(s)": [2.32, 2.38], "Ni1–Al(s)": [2.45, 2.45]}, "own_bonds_Å": {"Ni1–Cl3": 2.08, "Cl2–H4": 1.32}, "bader_charge_e": -0.93, "bader_charges_e": {"Ni1": -0.35, "Cl2": -0.33, "Cl3": -0.49, "H4": 0.24}, "work_function_eV": {"clean": 4.89, "with_it": 5.9}, "d_band_centre_of_the_bonded_atoms_when_clean_eV": -1.53, "largest_move_of_a_slab_atom_Å": 0.25, "wavenumbers_cm-1": "29i 19i 15 47 65 116 130 131 170 324 400 2413", "structure_Å": "Ni1 0.00 0.00 1.49; Cl2 -1.60 -2.33 3.37; Cl3 0.69 0.98 3.19; H4 -1.71 -2.44 2.06; Al(s) -1.66 1.08 0.05; Al(s) 1.57 -1.20 0.05; Ni(s) -1.00 -1.42 -0.14; Ni(s) 0.94 1.32 -0.17"}}, "run_times": ["a search for a fragment's poses with the learned potential PET-MAD (67 atoms): 563 s on 16 vCPUs (AMD EPYC).", "a search for a step's saddles with the learned potential PET-MAD (68 atoms): 2,624 s on 16 vCPUs (AMD EPYC).", "rev-vdW-DF2 search for a saddle and its ends in our DFT code, with the learned potential PET-MAD choosing the steps (68 atoms): 1,295 s on 16 vCPUs (AMD EPYC).", "rev-vdW-DF2 relaxation of a slab in our DFT code (64 atoms): 23 s on 16 vCPUs (AMD EPYC).", "rev-vdW-DF2 single point on a slab in our DFT code, with a search for lower electronic states, 3 runs (64 to 68 atoms): 11 to 207 s each on 16 vCPUs (AMD EPYC).", "r²SCAN+rVV10 single point on a slab in our DFT code, with a search for lower electronic states, 2 runs (64 to 68 atoms): 71 to 101 s each on 16 vCPUs (AMD EPYC).", "optB88-vdW single point on a slab in our DFT code, with a search for lower electronic states, 2 runs (64 to 68 atoms): 18 to 40 s each on 16 vCPUs (AMD EPYC).", "RPBE single point on a slab in our DFT code, with a search for lower electronic states, 2 runs (64 to 68 atoms): 17 to 31 s each on 16 vCPUs (AMD EPYC).", "searches for saddles and their ends with a learned potential, and not DFT (68 atoms): 35 s on one shared H100.", "rev-vdW-DF2 force constants of an adsorbate by finite differences in our DFT code (68 atoms): 274 s on 16 vCPUs (AMD EPYC)."]}